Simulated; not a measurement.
{"formula": "GdI2Cl", "space_group": "C2/m", "property": "Bader charges", "method": {"name": "r²SCAN+rVV10, with Bader's analysis of the density", "program": "our DFT code", "known_error": "In our tests on over 100 crystals, our DFT code's and VASP's mean charges of an element differed by 0.01 e in the median, and by about 0.3 e at most, in perchlorates, where our DFT code's match a calculation with all the electrons."}, "notes": ["A Bader charge is not an oxidation state: in a salt it's usually smaller, and in an alloy it also counts how the atoms share the space.", "Our own script averages the atoms' charges, and gives any maximum of the density on a bond between two like atoms of a non-metal or metalloid to those atoms.", "The values leave out spin–orbit coupling.", "The remaining notes are on the crystal's structure and ground state.", "The gap of a halide in r²SCAN+rVV10 is typically 25 to 35% too narrow, by our tests.", "With spin–orbit coupling a gap in r²SCAN+rVV10 is usually too narrow, so it needn't be nearer the real one than the gap without.", "r²SCAN+rVV10 can choose the wrong magnetic order, or give one to a crystal that really has none."], "structure": {"cell": {"a": 7.574, "b": 12.484, "c": 7.29, "beta": 108.85}, "sites": [["Gd", "4g", 0, 0.1612, 0], ["I", "8j", 0.2492, 0.168, 0.745], ["Cl", "4i", 0.1926, 0, 0.2158]], "relaxed_in": "r²SCAN+rVV10", "starting_structure": "a calculated one, made by putting other elements into a structure from the Materials Project or the Crystallography Open Database and relaxing it with the learned potential PET-OMat"}, "values": {"mean_charges_e": {"Gd": 1.96, "I": -0.62, "Cl": -0.71}, "mean_basin_volumes_Å3": {"Gd": 17.5, "I": 51.5, "Cl": 35.0}}, "ground_state": {"method": "r²SCAN+rVV10", "program": "our DFT code", "energy_above_hull_meV_per_atom": 38, "magnetic_order": "antiferromagnetic"}, "notes_on_the_results": {"notes": ["The basins leave out 5% of the cell, where the density is under 0.001 electrons per bohr³."]}, "run_times": {"this_property": ["Our DFT code, r²SCAN+rVV10 single point with Bader charges (8 atoms, 5×5×5 k-mesh, spin-polarised): 83 s on 16 vCPUs (Intel Xeon)."]}}